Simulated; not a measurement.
{"formula": "YAl3C3", "space_group": "P6_3/mmc", "property": "effective masses", "method": {"name": "r²SCAN without spin–orbit coupling or phonons, as the bare bands' conductivity masses, averaged over each edge's carriers at 300 K", "program": "The DFT code and BoltzTraP2 26.3.1"}, "notes": ["A carrier's mass is the harmonic mean over directions.", "The distance to the next band is the least at one k-point, among the states within 0.1 eV of the edge.", "The remaining notes are on the crystal's structure and ground state.", "In an intermetallic compound, boride, carbide or silicide of a transition metal, the gap in r²SCAN can be too wide as well as too narrow."], "caution": "Some of these results are doubtful; see the notes after them.", "structure": {"cell": {"a": 3.421, "c": 17.275}, "sites": [["Y", "2a", 0, 0, 0], ["Al", "2c", "1/3", "2/3", 0.25], ["Al", "4f", "1/3", "2/3", 0.6342], ["C", "2d", "1/3", "2/3", 0.75], ["C", "4f", "1/3", "2/3", 0.0935]], "relaxed_in": "r²SCAN", "starting_structure": "a calculated one from the Materials Project"}, "values": {"electron_mass_mₑ": 0.33, "electron_masses_by_direction_mₑ": {"in the ab plane": 0.27, "along c": 0.6}, "electron_density_of_states_mass_mₑ": 0.86, "effective_density_of_conduction_states_at_300_K_per_cm3": 2e+19, "conduction_bottom_at": "M", "distance_to_the_next_conduction_band_eV": 0.16, "hole_mass_mₑ": 0.37, "hole_masses_by_direction_mₑ": {"in the ab plane": 1.0, "along c": 0.16}, "hole_density_of_states_mass_mₑ": 0.53, "effective_density_of_valence_states_at_300_K_per_cm3": 9.6e+18, "valence_top_at": "Γ", "distance_to_the_next_valence_band_eV": 0.19}, "ground_state": {"method": "r²SCAN", "program": "dft", "energy_above_hull_meV_per_atom": 0, "magnetic_order": "none"}, "notes_on_the_results": {"notes": ["The gap of these bands, 0.22 eV, is well under HSE06's with spin–orbit coupling, 0.60, so a light band's mass is probably too light."], "on_the_method": {"known_error": "These bands' gap is far from HSE06's, which our tests don't cover, and a light band's mass can then be off by a factor of two or more."}}, "run_times": {"this_property": ["r²SCAN single point with band energies (14 atoms, 162 k-points, bands at 38 k-points): 7 s on 4 vCPUs (Intel Xeon).", "r²SCAN single point with band energies, 5 runs (14 atoms, 162 k-points): from 3 s (bands at 166 k-points) to 11 s (bands at 320 k-points) on 16 vCPUs, summing to 31 s.", "BoltzTraP2, band interpolation and Boltzmann transport (14 atoms, 7 bands, 347 irreducible k-points): 31 s on 4 vCPUs (Intel Xeon).", "Together these used 11 vCPU-minutes."]}}